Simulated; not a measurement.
{"formula": "SrCu2(BO3)2", "space_group": "I-42m", "property": "altermagnetism and spin splitting", "method": {"name": "r²SCAN", "program": "dft", "known_error": "Its classing of a given order agreed with a second analysis for all 137 antiferromagnets in our tests, and r²SCAN overstated the largest splitting by 40% in the one metal that we set against photoemission (Yang et al., arXiv:2405.12575)."}, "notes": ["These values belong to the calculated collinear order, which may well not be the real one, and another order would have others.", "A mean splitting is over a k-mesh with points where symmetry allows no splitting, which in our tests made it typically 5% too low, and can hide most of a small one.", "The remaining notes are on the crystal's structure and ground state.", "A non-collinear magnetic order, of which none was calculated, may be lower.", "r²SCAN can choose the wrong magnetic order, or give one to a crystal that really has none."], "caution": "The crystal's structure or ground state is in some doubt; see the notes after the results.", "values": {"is_altermagnet": true, "largest_spin_moment_within_a_sphere_μB": 0.65, "wave_type": "d", "mean_splitting_in_the_top_1_eV_of_filled_states_eV": 0.006, "mean_splitting_in_the_bottom_1_eV_of_empty_states_eV": 0.001, "largest_splitting_in_those_filled_states_eV": 0.042, "is_clearly_below_other_sorts_of_order": false, "best_other_order_less_best_altermagnet_meV_per_magnetic_atom": null}, "structure": {"cell": {"a": 8.994, "c": 6.689}, "sites": [["Sr", "4c", 0, 0.5, 0], ["Cu", "8i", 0.1149, 0.1149, 0.2203], ["B", "8i", 0.2042, 0.2042, 0.759], ["O", "8i", 0.0984, 0.0984, 0.7911], ["O", "16j", 0.1462, 0.3281, 0.244]], "relaxed_in": "r²SCAN", "starting_structure": "a measured one from the Crystallography Open Database"}, "ground_state": {"method": "r²SCAN", "program": "dft", "energy_above_hull_meV_per_atom": 35, "magnetic_order": "antiferromagnetic"}, "notes_on_the_results": {"notes": ["In the calculated order, spins are opposed in all of the Cu–Cu pairs at 2.92 Å and in half at 3.60 Å. The real crystal's pattern can be another.", "It is an altermagnet, of d-wave type. No translation or inversion takes one spin's atoms to the other's, but a twofold rotation does. So the two spins' bands are split, with a sign that changes across two surfaces through Γ. Of the orders that were searched, the best that isn't an altermagnet came out no higher than it. That compares the best order of each sort on the structure and k-points of the search's rougher runs, and so leaves out what each gains by relaxing.", "The splittings leave out spin–orbit coupling, and are between each band and the same band of the other spin at its k-point. The largest splitting found in the top 1 eV of the filled states is 0.042 eV, between −0.46 and −0.42 eV from the valence top, at the zone-boundary point k = (0.5, 0, 0.5). Bands are paired in order of energy, which understates a splitting where they cross. Here k is in the reciprocal axes of the conventional cell.", "The remaining notes are on the crystal's structure and ground state.", "Without a U, the gap in r²SCAN of a compound with moments on an open d shell can be several times too narrow."]}}